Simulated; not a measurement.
{"formula": "Er2Au2Sn", "space_group": "P4_2/mnm", "property": "optical response and colour of a metal", "method": {"name": "r²SCAN", "program": "our DFT code", "known_error": "In our tests on 21 metals, its reflectance near 633 nm missed the measured one by 4 percentage points in the median, but by 19 to 28 in copper, TiN and AuAl₂, and in an earlier test by 38 in VN."}, "notes": ["The spectrum is that of independent particles, without local fields or spin–orbit coupling. The free electrons' damping isn't calculated, but taken as 0.1 eV. The transitions between bands are smeared by 0.1 eV, and their lifetimes, which would smooth peaks and dips, are left out.", "A reflectance is a flat surface's at normal incidence, and the colour is that of its mirror reflection in daylight. They and ε are means over polarisations. The film is free-standing and has that mean ε, and the sunlight is AM1.5G. The sphere is far smaller than the wavelength, and a value for a range is a mean over photon energy.", "r²SCAN puts the filled d bands of Au too high, so any transitions from them begin too low, in a true metal by some tenths of an eV. The 4f electrons of Er are held in the core, so every transition from or to them is missing.", "The lowest plasmon is taken as the first energy at which ε₁ rises through zero with an ε₂ under 2, or under 5 if that zero is sharp. The strongest peak of energy loss can lie far higher. Over 8 eV ε₁ often grazes zero, so the plasmon can be many eV wide, and another zero could have counted. Its energy hasn't been tested against measurement.", "The remaining notes are on the crystal's structure and ground state.", "Er is calculated as trivalent, with its 4f electrons held in the core, so their moment and levels are left out. Its PAW file is pslibrary's, regenerated with an added f projector that was set by agreement with VASP.", "The ground state's values with spin–orbit coupling are our DFT code's without it, plus the changes that VASP finds in r²SCAN, since our DFT code can't add it with our PAW files that hold 4f electrons in the core."], "structure": {"cell": {"a": 7.799, "c": 7.412}, "sites": [["Er", "4f", 0.1578, 0.1578, 0], ["Er", "4g", 0.3177, 0.6823, 0], ["Au", "8j", 0.3719, 0.3719, 0.2237], ["Sn", "4d", 0, 0.5, 0.25]], "relaxed_in": "r²SCAN", "starting_structure": "a measured one from the Crystallography Open Database"}, "values": {"unscreened_plasma_energy_of_free_electrons_eV": 3.29, "least_unscreened_plasma_energy_over_polarisations_eV": 2.81, "polarisation_of_plasmon_and_onset": "along c", "lowest_plasmon_eV": 14.18, "interband_onset_eV": null, "reflectance_percent": {"450 nm": 58, "550 nm": 62, "633 nm": 59, "650 nm": 59}, "permittivity_at_633_nm": {"ε1": 0.68, "ε2": 23}, "interband_ε2": {"0.5 eV": 65, "0.75 eV": 53, "1 eV": 47, "1.25 eV": 34, "1.5 eV": 28, "2 eV": 24, "3 eV": 14, "5 eV": 5.5}, "colour_CIELAB": {"L*": 82, "a*": -2, "b*": 3, "C*": 4}, "sunlight_absorbed_by_an_opaque_piece_percent": 37, "daylight_through_a_10_nm_film_percent": 19, "width_of_hyperbolic_range_eV": 0.0, "absorption_of_a_small_sphere_in_water_um2_per_um3": {"400 to 700 nm": 16, "700 to 1350 nm": 3.8}, "mean_interband_ε2_from_800_to_2500_nm": 44}, "ground_state": {"method": "r²SCAN", "program": "our DFT code", "energy_above_hull_meV_per_atom": 38, "magnetic_order_without_4f_moments": "none"}, "notes_on_the_results": {"notes": ["The free electrons' plasma energy is 3.29 eV (2.8 across c and 4.1 along c). The plasmon is given for light polarised along c, where the crystal conducts best. That polarisation's ε₁ first rises through zero at 6.18 eV, but with an ε₂ of 3.9 that is too damped to count as a plasmon. With such a loss a zero counts only if its width is under a fifth of its energy, and this one's width is 3.21 eV. The lowest zero that is sharp, or has little loss, is the plasmon at 14.18 eV.", "For light polarised along c, the ε₂ of the transitions between bands is already over 1 at 0.3 eV, the lowest energy that is looked at, so no onset is given. A clear window, in which it stays under 1 just above the plasmon, is looked for only where the plasmon lies under 5 eV.", "At 633 nm, by axis, ε is 6.3 + 27i across c and −11 + 15i along c. Depending on the polarisation, it reflects 55% across c and 66% along c, a contrast of 11 points.", "The absorption of a small sphere of it in water has no strong, clear peak between 0.5 and 5 eV, but rises to 84 μm² per μm³ by 5 eV. The sphere's plasmon needs ε₁ near −3.5 and a small ε₂.", "From 0.38 eV to 2.16 eV, ε₁ is negative for one polarisation and positive for another, and that is the widest of several such stretches. But to count as hyperbolic it has to be larger in size than ε₂ in both, and no such range is 0.05 eV wide. Within that stretch it comes nearest at 0.66 eV, where ε is 25 + 42i across c and −46 + 77i along c."]}, "run_times": {"this_property": ["Our DFT code, r²SCAN single point with independent-particle optics (20 atoms, 128 k-points, 317 bands, k·p interpolation between the k-points): 8.3 min on 4 vCPUs (AMD EPYC)."]}}